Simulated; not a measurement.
{"material": "amorphous Sr₀.₉Tb₀.₁O₁.₀₅ on GaN", "family": "amorphous insulators on GaN and silicon carbide", "design": {"channel": "GaN", "host": "Sr", "guest": "Tb", "share": 0.1, "nitrogen": 0}, "what": "one periodic stack of amorphous Sr₀.₉Tb₀.₁O₁.₀₅ and GaN(0001), with two interfaces", "formula": "Ga120Sr50Tb6H18N120O68", "method": "Quenched from the melt with the learned potential PET-MAD, and partly relaxed in r²SCAN (our DFT code) with the channel's inner planes held. The barriers use this stack's line-up, HSE06 edges for the channel, and dielectric-dependent PBE0 edges for the vibrating glass. The channel is two mirrored halves, whose backs are capped with hydrogen and face each other across a gap.", "check_against_measurements": {"summary": "Barriers for holes were compared with 18 photoemission values from three groups, mostly of simple oxides on GaN. A change of insulator within one group's values was 0.63 eV off, against 1.03 eV for predicting no change, but among the metal oxides alone it was hardly better than predicting no change. Barriers for electrons failed the same check (1.6 eV off, no better than no change), and oxynitrides, the interface's own dipole and the other properties are unchecked.", "properties": {"barrier for holes": {"bar": "missed, with an error in a change of 0.63 eV, where 0.5 was allowed and predicting no change gives 1.03", "least_change_taken_as_resolved": "0.65 eV"}}, "failed": {"barrier for electrons": "an error in a change of 1.63 eV, against a bar of 0.50 and 1.60 for predicting no change"}}, "known_limit": "Against 12 measured cases on GaN and SiC, ten of this method's conduction edges were within about 0.8 eV, as often high as low. MgO's was about 3 eV too low, and that of an oxide of Al and Ti 1.5 eV too high. So a change in the barrier for electrons between insulators was no better than predicting none. Where our DFT code holds a lanthanide's 4f shell in the core, it uses pslibrary's PAW files with an added f projector. That projector was set by agreement with VASP, so a repeat in VASP isn't wholly independent.", "caveats": ["The learned potential treated Tb as Y. DFT has Tb with its 4f shell in the core, so the edges leave out any 4f levels.", "By our own rule, a cell is partly crystallised if its cations' strongest Bragg peak is over half a perfect crystal's. Glassy ones have 0.15 to 0.4 of it, and some lie between.", "The hybrid's gaps of these glasses can miss those of real films by about 2 eV either way. Silica's is 9.9 eV against a measured 8.9 (Afanas'ev and Stesmans, 2000), and MgO's barriers on GaN are 2.3 eV for holes and 0.1 for electrons, against a measured 1.2 and 2.8 (Supardan and colleagues, 2019)."], "quench_ps": 13.8, "partly_crystallised": false, "strongest_bragg_peak_of_the_cations": 0.276, "barriers_ev": {"electrons": 0.816, "holes": 0.19}, "r2scan_gap_at_one_k_point_ev": 1.773, "largest_force_left_ev_angstrom": 0.143, "structure_from_learned_potential": {"lattice_angstrom": [[9.567, 5.524, 0.0], [-9.567, 5.524, 0.0], [0.0, 0.0, 54.932]], "sites_fractional": [["Ga", 0.9956, 0.5115, 0.513], ["Ga", 0.1749, 0.8329, 0.5038], ["Ga", 0.0203, 0.0021, 0.5114], ["Ga", 0.169, 0.3417, 0.5135], ["Ga", 0.3412, 0.665, 0.5131], ["Ga", 0.3115, 0.1511, 0.5083], ["Ga", 0.4994, 0.4934, 0.5121], ["Ga", 0.6756, 0.8346, 0.5017], ["Ga", 0.5092, 0.0015, 0.5127], ["Ga", 0.6655, 0.3281, 0.5116], ["Ga", 0.8363, 0.6829, 0.5103], ["Ga", 0.8412, 0.1676, 0.512], ["N", 0.1738, 0.665, 0.4993], ["N", 0.3429, 1.0, 0.4985], ["N", 0.1617, 0.1761, 0.4974], ["N", 0.3378, 0.5006, 0.4996], ["N", 0.5053, 0.8348, 0.4992], ["N", 0.4915, 0.3201, 0.5003], ["N", 0.6627, 0.6609, 0.4975], ["N", 0.8474, 0.0009, 0.4991], ["N", 0.6725, 0.1654, 0.4993], ["N", 0.8265, 0.5053, 0.5], ["N", 0.0096, 0.8358, 0.4975], ["N", 0.001, 0.3436, 0.501], ["Ga", 0.1671, 0.6633, 0.4632], ["Ga", 0.3368, 0.002, 0.4625], ["Ga", 0.1657, 0.169, 0.4628], ["Ga", 0.3336, 0.4992, 0.4643], ["Ga", 0.4973, 0.8331, 0.4631], ["Ga", 0.4996, 0.3321, 0.4641], ["Ga", 0.6654, 0.6626, 0.4622], ["Ga", 0.8382, 0.004, 0.4628], ["Ga", 0.6677, 0.1667, 0.464], ["Ga", 0.8325, 0.4999, 0.4642], ["Ga", 0.9994, 0.8338, 0.4621], ["Ga", 0.0011, 0.3353, 0.4648], ["N", 0.0, 0.5, 0.4518], ["N", 0.1667, 0.8333, 0.4518], ["N", 0.0, 0.0, 0.4518], ["N", 0.1667, 0.3333, 0.4518], ["N", 0.3333, 0.6667, 0.4518], ["N", 0.3333, 0.1667, 0.4518], ["N", 0.5, 0.5, 0.4518], ["N", 0.6667, 0.8333, 0.4518], ["N", 0.5, 0.0, 0.4518], ["N", 0.6667, 0.3333, 0.4518], ["N", 0.8333, 0.6667, 0.4518], ["N", 0.8333, 0.1667, 0.4518], ["Ga", 0.0, 0.5, 0.4162], ["Ga", 0.1667, 0.8333, 0.4162], ["Ga", 0.0, 0.0, 0.4162], ["Ga", 0.1667, 0.3333, 0.4162], ["Ga", 0.3333, 0.6667, 0.4162], ["Ga", 0.3333, 0.1667, 0.4162], ["Ga", 0.5, 0.5, 0.4162], ["Ga", 0.6667, 0.8333, 0.4162], ["Ga", 0.5, 0.0, 0.4162], ["Ga", 0.6667, 0.3333, 0.4162], ["Ga", 0.8333, 0.6667, 0.4162], ["Ga", 0.8333, 0.1667, 0.4162], ["N", 0.1667, 0.6667, 0.4046], ["N", 0.3333, 1.0, 0.4046], ["N", 0.1667, 0.1667, 0.4046], ["N", 0.3333, 0.5, 0.4046], ["N", 0.5, 0.8333, 0.4046], ["N", 0.5, 0.3333, 0.4046], ["N", 0.6667, 0.6667, 0.4046], ["N", 0.8333, 1.0, 0.4046], ["N", 0.6667, 0.1667, 0.4046], ["N", 0.8333, 0.5, 0.4046], ["N", 0.0, 0.8333, 0.4046], ["N", 1.0, 0.3333, 0.4046], ["Ga", 0.1667, 0.6667, 0.3689], ["Ga", 0.3333, 1.0, 0.3689], ["Ga", 0.1667, 0.1667, 0.3689], ["Ga", 0.3333, 0.5, 0.3689], ["Ga", 0.5, 0.8333, 0.3689], ["Ga", 0.5, 0.3333, 0.3689], ["Ga", 0.6667, 0.6667, 0.3689], ["Ga", 0.8333, 1.0, 0.3689], ["Ga", 0.6667, 0.1667, 0.3689], ["Ga", 0.8333, 0.5, 0.3689], ["Ga", 0.0, 0.8333, 0.3689], ["Ga", 1.0, 0.3333, 0.3689], ["N", 0.0, 0.5, 0.3573], ["N", 0.1667, 0.8333, 0.3573], ["N", 0.0, 0.0, 0.3573], ["N", 0.1667, 0.3333, 0.3573], ["N", 0.3333, 0.6667, 0.3573], ["N", 0.3333, 0.1667, 0.3573], ["N", 0.5, 0.5, 0.3573], ["N", 0.6667, 0.8333, 0.3573], ["N", 0.5, 0.0, 0.3573], ["N", 0.6667, 0.3333, 0.3573], ["N", 0.8333, 0.6667, 0.3573], ["N", 0.8333, 0.1667, 0.3573], ["Ga", 0.0, 0.5, 0.3217], ["Ga", 0.1667, 0.8333, 0.3217], ["Ga", 0.0, 0.0, 0.3217], ["Ga", 0.1667, 0.3333, 0.3217], ["Ga", 0.3333, 0.6667, 0.3217], ["Ga", 0.3333, 0.1667, 0.3217], ["Ga", 0.5, 0.5, 0.3217], ["Ga", 0.6667, 0.8333, 0.3217], ["Ga", 0.5, 0.0, 0.3217], ["Ga", 0.6667, 0.3333, 0.3217], ["Ga", 0.8333, 0.6667, 0.3217], ["Ga", 0.8333, 0.1667, 0.3217], ["N", 0.1667, 0.6667, 0.31], ["N", 0.3333, 1.0, 0.31], ["N", 0.1667, 0.1667, 0.31], ["N", 0.3333, 0.5, 0.31], ["N", 0.5, 0.8333, 0.31], ["N", 0.5, 0.3333, 0.31], ["N", 0.6667, 0.6667, 0.31], ["N", 0.8333, 1.0, 0.31], ["N", 0.6667, 0.1667, 0.31], ["N", 0.8333, 0.5, 0.31], ["N", 0.0, 0.8333, 0.31], ["N", 1.0, 0.3333, 0.31], ["H", 0.3333, 1.0, 0.2914], ["H", 0.1667, 0.1667, 0.2914], ["H", 0.3333, 0.5, 0.2914], ["H", 0.5, 0.8333, 0.2914], ["H", 0.6667, 0.6667, 0.2914], ["H", 0.6667, 0.1667, 0.2914], ["H", 0.8333, 0.5, 0.2914], ["H", 0.0, 0.8333, 0.2914], ["H", 1.0, 0.3333, 0.2914], ["Ga", 0.0221, 0.5044, 0.0004], ["Ga", 0.176, 0.8418, 0.9994], ["Ga", 0.9871, 0.9904, 0.0004], ["Ga", 0.1651, 0.3399, 0.005], ["Ga", 0.3187, 0.6516, 0.9994], ["Ga", 0.3342, 0.1876, 0.9988], ["Ga", 0.5073, 0.5196, 0.0033], ["Ga", 0.6449, 0.8055, 0.0044], ["Ga", 0.5073, 0.9979, 0.9981], ["Ga", 0.6701, 0.3322, 0.9976], ["Ga", 0.8399, 0.6636, 0.998], ["Ga", 0.8333, 0.1625, 0.999], ["N", 0.1706, 0.6774, 0.0131], ["N", 0.3423, 0.0157, 0.0093], ["N", 0.1571, 0.1651, 0.0112], ["N", 0.3337, 0.4988, 0.0138], ["N", 0.4863, 0.8232, 0.0118], ["N", 0.5073, 0.3459, 0.0108], ["N", 0.6825, 0.6648, 0.0148], ["N", 0.8172, 0.9864, 0.0114], ["N", 0.6688, 0.1669, 0.011], ["N", 0.8439, 0.4975, 0.0092], ["N", 0.0036, 0.8325, 0.011], ["N", 0.9953, 0.3293, 0.013], ["Ga", 0.1672, 0.6685, 0.0478], ["Ga", 0.335, 0.0022, 0.046], ["Ga", 0.1657, 0.1651, 0.0475], ["Ga", 0.334, 0.501, 0.0489], ["Ga", 0.497, 0.8328, 0.0475], ["Ga", 0.5018, 0.3344, 0.0468], ["Ga", 0.6698, 0.6666, 0.0492], ["Ga", 0.8318, 0.9991, 0.0472], ["Ga", 0.6669, 0.1669, 0.0465], ["Ga", 0.8345, 0.4997, 0.0461], ["Ga", 0.0002, 0.8321, 0.0467], ["Ga", 0.9977, 0.3327, 0.0483], ["N", 0.0, 0.5, 0.0589], ["N", 0.1667, 0.8333, 0.0589], ["N", 0.0, 0.0, 0.0589], ["N", 0.1667, 0.3333, 0.0589], ["N", 0.3333, 0.6667, 0.0589], ["N", 0.3333, 0.1667, 0.0589], ["N", 0.5, 0.5, 0.0589], ["N", 0.6667, 0.8333, 0.0589], ["N", 0.5, 0.0, 0.0589], ["N", 0.6667, 0.3333, 0.0589], ["N", 0.8333, 0.6667, 0.0589], ["N", 0.8333, 0.1667, 0.0589], ["Ga", 0.0, 0.5, 0.0946], ["Ga", 0.1667, 0.8333, 0.0946], ["Ga", 0.0, 0.0, 0.0946], ["Ga", 0.1667, 0.3333, 0.0946], ["Ga", 0.3333, 0.6667, 0.0946], ["Ga", 0.3333, 0.1667, 0.0946], ["Ga", 0.5, 0.5, 0.0946], ["Ga", 0.6667, 0.8333, 0.0946], ["Ga", 0.5, 0.0, 0.0946], ["Ga", 0.6667, 0.3333, 0.0946], ["Ga", 0.8333, 0.6667, 0.0946], ["Ga", 0.8333, 0.1667, 0.0946], ["N", 0.1667, 0.6667, 0.1062], ["N", 0.3333, 1.0, 0.1062], ["N", 0.1667, 0.1667, 0.1062], ["N", 0.3333, 0.5, 0.1062], ["N", 0.5, 0.8333, 0.1062], ["N", 0.5, 0.3333, 0.1062], ["N", 0.6667, 0.6667, 0.1062], ["N", 0.8333, 1.0, 0.1062], ["N", 0.6667, 0.1667, 0.1062], ["N", 0.8333, 0.5, 0.1062], ["N", 0.0, 0.8333, 0.1062], ["N", 1.0, 0.3333, 0.1062], ["Ga", 0.1667, 0.6667, 0.1418], ["Ga", 0.3333, 1.0, 0.1418], ["Ga", 0.1667, 0.1667, 0.1418], ["Ga", 0.3333, 0.5, 0.1418], ["Ga", 0.5, 0.8333, 0.1418], ["Ga", 0.5, 0.3333, 0.1418], ["Ga", 0.6667, 0.6667, 0.1418], ["Ga", 0.8333, 1.0, 0.1418], ["Ga", 0.6667, 0.1667, 0.1418], ["Ga", 0.8333, 0.5, 0.1418], ["Ga", 0.0, 0.8333, 0.1418], ["Ga", 1.0, 0.3333, 0.1418], ["N", 0.0, 0.5, 0.1535], ["N", 0.1667, 0.8333, 0.1535], ["N", 0.0, 0.0, 0.1535], ["N", 0.1667, 0.3333, 0.1535], ["N", 0.3333, 0.6667, 0.1535], ["N", 0.3333, 0.1667, 0.1535], ["N", 0.5, 0.5, 0.1535], ["N", 0.6667, 0.8333, 0.1535], ["N", 0.5, 0.0, 0.1535], ["N", 0.6667, 0.3333, 0.1535], ["N", 0.8333, 0.6667, 0.1535], ["N", 0.8333, 0.1667, 0.1535], ["Ga", 0.0, 0.5, 0.1891], ["Ga", 0.1667, 0.8333, 0.1891], ["Ga", 0.0, 0.0, 0.1891], ["Ga", 0.1667, 0.3333, 0.1891], ["Ga", 0.3333, 0.6667, 0.1891], ["Ga", 0.3333, 0.1667, 0.1891], ["Ga", 0.5, 0.5, 0.1891], ["Ga", 0.6667, 0.8333, 0.1891], ["Ga", 0.5, 0.0, 0.1891], ["Ga", 0.6667, 0.3333, 0.1891], ["Ga", 0.8333, 0.6667, 0.1891], ["Ga", 0.8333, 0.1667, 0.1891], ["N", 0.1667, 0.6667, 0.2008], ["N", 0.3333, 1.0, 0.2008], ["N", 0.1667, 0.1667, 0.2008], ["N", 0.3333, 0.5, 0.2008], ["N", 0.5, 0.8333, 0.2008], ["N", 0.5, 0.3333, 0.2008], ["N", 0.6667, 0.6667, 0.2008], ["N", 0.8333, 1.0, 0.2008], ["N", 0.6667, 0.1667, 0.2008], ["N", 0.8333, 0.5, 0.2008], ["N", 0.0, 0.8333, 0.2008], ["N", 1.0, 0.3333, 0.2008], ["H", 0.3333, 1.0, 0.2193], ["H", 0.1667, 0.1667, 0.2193], ["H", 0.3333, 0.5, 0.2193], ["H", 0.5, 0.8333, 0.2193], ["H", 0.6667, 0.6667, 0.2193], ["H", 0.6667, 0.1667, 0.2193], ["H", 0.8333, 0.5, 0.2193], ["H", 0.0, 0.8333, 0.2193], ["H", 1.0, 0.3333, 0.2193], ["Sr", 0.556, 0.2986, 0.8823], ["Tb", 0.6839, 0.1494, 0.5675], ["O", 0.6883, 0.7164, 0.8548], ["O", 0.0895, 0.5305, 0.8343], ["O", 0.905, 0.1393, 0.6605], ["Sr", 0.997, 0.5896, 0.7322], ["O", 0.6484, 0.2904, 0.8163], ["Sr", 0.0073, 0.8509, 0.8276], ["O", 0.9014, 0.8091, 0.6496], ["O", 0.6531, 0.3243, 0.9642], ["Sr", 0.5747, 0.8451, 0.7374], ["Sr", 0.8039, 0.5743, 0.6701], ["O", 0.0356, 0.8326, 0.7474], ["Sr", 0.0697, 0.2144, 0.7943], ["Sr", 0.8408, 0.4839, 0.9335], ["O", 0.5153, 0.9922, 0.546], ["Sr", 0.2756, 0.3858, 0.631], ["O", 0.5319, 0.4875, 0.5444], ["O", 0.8566, 0.4413, 0.6412], ["O", 0.2094, 0.1565, 0.6441], ["O", 0.9632, 0.9691, 0.9673], ["O", 0.5841, 0.7021, 0.771], ["O", 0.7616, 0.0512, 0.5937], ["O", 0.8385, 0.1309, 0.5441], ["O", 0.1918, 0.7746, 0.5927], ["O", 0.6131, 0.0639, 0.7534], ["O", 0.8007, 0.6127, 0.6005], ["Sr", 0.3824, 0.4961, 0.5736], ["Sr", 0.6885, 0.516, 0.8317], ["Sr", 0.8406, 0.3053, 0.8372], ["Sr", 0.2827, 0.802, 0.84], ["O", 0.9127, 0.9769, 0.8069], ["O", 0.8672, 0.651, 0.802], ["Sr", 0.4037, 0.1661, 0.8246], ["Sr", 0.3873, 0.1481, 0.6708], ["O", 0.5351, 0.1512, 0.5947], ["Sr", 0.0174, 0.5524, 0.7941], ["O", 0.5391, 0.6582, 0.9766], ["Tb", 0.0206, 0.991, 0.7266], ["Sr", 0.0209, 0.1599, 0.5736], ["O", 0.2499, 0.5168, 0.6652], ["Sr", 0.682, 0.0094, 0.6842], ["O", 0.539, 0.9848, 0.9657], ["Sr", 0.5531, 0.4692, 0.9512], ["O", 0.492, 0.7792, 0.696], ["Sr", 0.0106, 0.6863, 0.6243], ["Tb", 0.0226, 0.0267, 0.6627], ["O", 0.7928, 0.4596, 0.8665], ["Sr", 0.2349, 0.9338, 0.8923], ["Sr", 0.7206, 0.9001, 0.9537], ["O", 0.584, 0.1512, 0.6913], ["Sr", 0.553, 0.9631, 0.8858], ["O", 0.0371, 0.3966, 0.7221], ["Sr", 0.7886, 0.8236, 0.6107], ["Sr", 0.4334, 0.5782, 0.8585], ["O", 0.1495, 0.0533, 0.6948], ["Sr", 0.7621, 0.5454, 0.56], ["Tb", 0.6722, 0.2402, 0.7792], ["O", 0.4531, 0.198, 0.7723], ["O", 0.8268, 0.6544, 0.9642], ["O", 0.5054, 0.11, 0.9127], ["Sr", 0.5502, 0.2419, 0.727], ["Sr", 0.5294, 0.4491, 0.7653], ["O", 0.5425, 0.434, 0.658], ["O", 0.1807, 0.347, 0.5463], ["Sr", 0.8182, 0.6811, 0.8857], ["Sr", 0.0663, 0.8376, 0.5631], ["O", 0.5279, 0.7242, 0.5951], ["Sr", 0.6208, 0.3902, 0.6195], ["O", 0.1855, 0.046, 0.5358], ["O", 0.1365, 0.0283, 0.9239], ["O", 0.1915, 0.8408, 0.9657], ["O", 0.0308, 0.9642, 0.5935], ["Sr", 0.23, 0.3836, 0.7385], ["Sr", 0.2797, 0.7483, 0.6764], ["O", 0.4153, 0.0378, 0.86], ["O", 0.2466, 0.6914, 0.77], ["Sr", 0.8683, 0.1941, 0.7427], ["Tb", 0.3871, 0.642, 0.7898], ["Sr", 0.0961, 0.1914, 0.9489], ["O", 0.8964, 0.2876, 0.7894], ["O", 0.4489, 0.3768, 0.8499], ["O", 0.9937, 0.5811, 0.5436], ["O", 0.3104, 0.7296, 0.8904], ["Sr", 0.0119, 0.4012, 0.6788], ["Sr", 0.0427, 0.5667, 0.8763], ["Sr", 0.3812, 0.0732, 0.949], ["O", 0.0646, 0.1544, 0.7522], ["O", 0.3271, 0.2468, 0.9671], ["O", 0.7797, 0.0973, 0.86], ["O", 0.7542, 0.4072, 0.7514], ["Sr", 0.2772, 0.9362, 0.7693], ["O", 0.0268, 0.6934, 0.9187], ["Sr", 0.8432, 0.8027, 0.7753], ["O", 0.095, 0.3673, 0.601], ["Sr", 0.4342, 0.8836, 0.6078], ["Sr", 0.7066, 0.9057, 0.8306], ["O", 0.8737, 0.1657, 0.967], ["Sr", 0.1996, 0.6243, 0.9308], ["Sr", 0.2608, 0.0533, 0.6122], ["O", 0.4513, 0.736, 0.8259], ["O", 0.6541, 0.4947, 0.9138], ["O", 0.3633, 0.6708, 0.5457], ["Sr", 0.1457, 0.5597, 0.571], ["O", 0.3882, 0.3156, 0.597], ["O", 0.6663, 0.3102, 0.5451], ["Sr", 0.6089, 0.8261, 0.5577], ["O", 0.0218, 0.6228, 0.6896], ["O", 0.0009, 0.3827, 0.914], ["Sr", 0.8783, 0.2478, 0.624], ["O", 0.2294, 0.9285, 0.8103], ["Sr", 0.4561, 0.545, 0.6862], ["Sr", 0.7079, 0.1678, 0.9394], ["Tb", 0.0232, 0.8366, 0.9461], ["O", 0.7493, 0.0018, 0.9163], ["O", 0.0539, 0.7899, 0.8659], ["O", 0.8139, 0.9706, 0.72], ["O", 0.3054, 0.4254, 0.782], ["O", 0.1701, 0.5201, 0.9764], ["O", 0.8437, 0.7712, 0.5397], ["Sr", 0.4275, 0.2218, 0.5612], ["O", 0.3312, 0.9281, 0.6447], ["Sr", 0.932, 0.1543, 0.8921], ["O", 0.4523, 0.4153, 0.7237]]}, "structure_after_r2scan": {"lattice_angstrom": [[9.567, 5.524, 0.0], [-9.567, 5.524, 0.0], [0.0, 0.0, 54.932]], "sites_fractional": [["Ga", 0.9942, 0.5165, 0.5137], ["Ga", 0.1713, 0.8473, 0.5094], ["Ga", 0.0085, 0.9926, 0.5101], ["Ga", 0.1681, 0.3321, 0.5137], ["Ga", 0.328, 0.6616, 0.5121], ["Ga", 0.3126, 0.1464, 0.5071], ["Ga", 0.4938, 0.4966, 0.5123], ["Ga", 0.6776, 0.8314, 0.504], ["Ga", 0.5069, 0.9979, 0.5118], ["Ga", 0.6594, 0.3265, 0.512], ["Ga", 0.8325, 0.6799, 0.5092], ["Ga", 0.8378, 0.1709, 0.5125], ["N", 0.1677, 0.6745, 0.5001], ["N", 0.3446, 0.9985, 0.4975], ["N", 0.1588, 0.1666, 0.4975], ["N", 0.3302, 0.4976, 0.4995], ["N", 0.5043, 0.8293, 0.4997], ["N", 0.4877, 0.323, 0.5007], ["N", 0.6581, 0.6571, 0.4969], ["N", 0.8428, 0.0035, 0.4994], ["N", 0.6697, 0.1665, 0.4994], ["N", 0.822, 0.5012, 0.5], ["N", 0.0022, 0.8307, 0.4965], ["N", 0.003, 0.3451, 0.5019], ["Ga", 0.1663, 0.6671, 0.4643], ["Ga", 0.3352, 0.9993, 0.4626], ["Ga", 0.1652, 0.168, 0.4628], ["Ga", 0.3328, 0.4991, 0.4643], ["Ga", 0.4982, 0.8325, 0.4636], ["Ga", 0.4992, 0.3328, 0.4643], ["Ga", 0.665, 0.6633, 0.4621], ["Ga", 0.8369, 0.0035, 0.4632], ["Ga", 0.6671, 0.1668, 0.4641], ["Ga", 0.832, 0.4995, 0.4643], ["Ga", 0.0003, 0.833, 0.4621], ["Ga", 0.0016, 0.3363, 0.4654], ["N", 0.0, 0.5, 0.4518], ["N", 0.1667, 0.8333, 0.4518], ["N", 0.0, 0.0, 0.4518], ["N", 0.1667, 0.3333, 0.4518], ["N", 0.3333, 0.6667, 0.4518], ["N", 0.3333, 0.1667, 0.4518], ["N", 0.5, 0.5, 0.4518], ["N", 0.6667, 0.8333, 0.4518], ["N", 0.5, 0.0, 0.4518], ["N", 0.6667, 0.3333, 0.4518], ["N", 0.8333, 0.6667, 0.4518], ["N", 0.8333, 0.1667, 0.4518], ["Ga", 0.0, 0.5, 0.4162], ["Ga", 0.1667, 0.8333, 0.4162], ["Ga", 0.0, 0.0, 0.4162], ["Ga", 0.1667, 0.3333, 0.4162], ["Ga", 0.3333, 0.6667, 0.4162], ["Ga", 0.3333, 0.1667, 0.4162], ["Ga", 0.5, 0.5, 0.4162], ["Ga", 0.6667, 0.8333, 0.4162], ["Ga", 0.5, 0.0, 0.4162], ["Ga", 0.6667, 0.3333, 0.4162], ["Ga", 0.8333, 0.6667, 0.4162], ["Ga", 0.8333, 0.1667, 0.4162], ["N", 0.1667, 0.6667, 0.4046], ["N", 0.3333, 1.0, 0.4046], ["N", 0.1667, 0.1667, 0.4046], ["N", 0.3333, 0.5, 0.4046], ["N", 0.5, 0.8333, 0.4046], ["N", 0.5, 0.3333, 0.4046], ["N", 0.6667, 0.6667, 0.4046], ["N", 0.8333, 1.0, 0.4046], ["N", 0.6667, 0.1667, 0.4046], ["N", 0.8333, 0.5, 0.4046], ["N", 0.0, 0.8333, 0.4046], ["N", 1.0, 0.3333, 0.4046], ["Ga", 0.1667, 0.6667, 0.3689], ["Ga", 0.3333, 1.0, 0.3689], ["Ga", 0.1667, 0.1667, 0.3689], ["Ga", 0.3333, 0.5, 0.3689], ["Ga", 0.5, 0.8333, 0.3689], ["Ga", 0.5, 0.3333, 0.3689], ["Ga", 0.6667, 0.6667, 0.3689], ["Ga", 0.8333, 1.0, 0.3689], ["Ga", 0.6667, 0.1667, 0.3689], ["Ga", 0.8333, 0.5, 0.3689], ["Ga", 0.0, 0.8333, 0.3689], ["Ga", 1.0, 0.3333, 0.3689], ["N", 0.0, 0.5, 0.3573], ["N", 0.1667, 0.8333, 0.3573], ["N", 0.0, 0.0, 0.3573], ["N", 0.1667, 0.3333, 0.3573], ["N", 0.3333, 0.6667, 0.3573], ["N", 0.3333, 0.1667, 0.3573], ["N", 0.5, 0.5, 0.3573], ["N", 0.6667, 0.8333, 0.3573], ["N", 0.5, 0.0, 0.3573], ["N", 0.6667, 0.3333, 0.3573], ["N", 0.8333, 0.6667, 0.3573], ["N", 0.8333, 0.1667, 0.3573], ["Ga", 0.0, 0.5, 0.3217], ["Ga", 0.1667, 0.8333, 0.3217], ["Ga", 0.0, 0.0, 0.3217], ["Ga", 0.1667, 0.3333, 0.3217], ["Ga", 0.3333, 0.6667, 0.3217], ["Ga", 0.3333, 0.1667, 0.3217], ["Ga", 0.5, 0.5, 0.3217], ["Ga", 0.6667, 0.8333, 0.3217], ["Ga", 0.5, 0.0, 0.3217], ["Ga", 0.6667, 0.3333, 0.3217], ["Ga", 0.8333, 0.6667, 0.3217], ["Ga", 0.8333, 0.1667, 0.3217], ["N", 0.1667, 0.6667, 0.31], ["N", 0.3333, 1.0, 0.31], ["N", 0.1667, 0.1667, 0.31], ["N", 0.3333, 0.5, 0.31], ["N", 0.5, 0.8333, 0.31], ["N", 0.5, 0.3333, 0.31], ["N", 0.6667, 0.6667, 0.31], ["N", 0.8333, 1.0, 0.31], ["N", 0.6667, 0.1667, 0.31], ["N", 0.8333, 0.5, 0.31], ["N", 0.0, 0.8333, 0.31], ["N", 1.0, 0.3333, 0.31], ["H", 0.3333, 1.0, 0.2914], ["H", 0.1667, 0.1667, 0.2914], ["H", 0.3333, 0.5, 0.2914], ["H", 0.5, 0.8333, 0.2914], ["H", 0.6667, 0.6667, 0.2914], ["H", 0.6667, 0.1667, 0.2914], ["H", 0.8333, 0.5, 0.2914], ["H", 0.0, 0.8333, 0.2914], ["H", 1.0, 0.3333, 0.2914], ["Ga", 0.0194, 0.5013, 0.0012], ["Ga", 0.1775, 0.8375, 0.9991], ["Ga", 0.9887, 0.9921, 0.0001], ["Ga", 0.1645, 0.3482, 0.0019], ["Ga", 0.3299, 0.6501, 0.9984], ["Ga", 0.3331, 0.1866, 0.9987], ["Ga", 0.505, 0.5176, 0.0043], ["Ga", 0.6455, 0.809, 0.0048], ["Ga", 0.509, 0.9992, 0.998], ["Ga", 0.6715, 0.334, 0.9971], ["Ga", 0.8371, 0.6644, 0.9981], ["Ga", 0.8357, 0.1633, 0.9996], ["N", 0.1752, 0.6732, 0.0121], ["N", 0.3416, 0.0142, 0.009], ["N", 0.1571, 0.1696, 0.0104], ["N", 0.3334, 0.4967, 0.0146], ["N", 0.488, 0.8268, 0.0123], ["N", 0.5077, 0.3449, 0.0107], ["N", 0.6806, 0.6657, 0.0148], ["N", 0.8189, 0.9866, 0.0117], ["N", 0.6701, 0.1688, 0.0109], ["N", 0.8437, 0.4995, 0.0093], ["N", 0.0053, 0.8322, 0.0107], ["N", 0.9947, 0.3292, 0.0137], ["Ga", 0.1681, 0.6682, 0.0473], ["Ga", 0.3351, 0.0024, 0.0458], ["Ga", 0.1654, 0.167, 0.0467], ["Ga", 0.3328, 0.5001, 0.049], ["Ga", 0.4967, 0.833, 0.0475], ["Ga", 0.5017, 0.3342, 0.0467], ["Ga", 0.6697, 0.6667, 0.0492], ["Ga", 0.832, 0.9992, 0.0472], ["Ga", 0.6672, 0.1672, 0.0463], ["Ga", 0.8344, 0.4997, 0.046], ["Ga", 0.0004, 0.8322, 0.0465], ["Ga", 0.9987, 0.3326, 0.0483], ["N", 0.0, 0.5, 0.0589], ["N", 0.1667, 0.8333, 0.0589], ["N", 0.0, 0.0, 0.0589], ["N", 0.1667, 0.3333, 0.0589], ["N", 0.3333, 0.6667, 0.0589], ["N", 0.3333, 0.1667, 0.0589], ["N", 0.5, 0.5, 0.0589], ["N", 0.6667, 0.8333, 0.0589], ["N", 0.5, 0.0, 0.0589], ["N", 0.6667, 0.3333, 0.0589], ["N", 0.8333, 0.6667, 0.0589], ["N", 0.8333, 0.1667, 0.0589], ["Ga", 0.0, 0.5, 0.0946], ["Ga", 0.1667, 0.8333, 0.0946], ["Ga", 0.0, 0.0, 0.0946], ["Ga", 0.1667, 0.3333, 0.0946], ["Ga", 0.3333, 0.6667, 0.0946], ["Ga", 0.3333, 0.1667, 0.0946], ["Ga", 0.5, 0.5, 0.0946], ["Ga", 0.6667, 0.8333, 0.0946], ["Ga", 0.5, 0.0, 0.0946], ["Ga", 0.6667, 0.3333, 0.0946], ["Ga", 0.8333, 0.6667, 0.0946], ["Ga", 0.8333, 0.1667, 0.0946], ["N", 0.1667, 0.6667, 0.1062], ["N", 0.3333, 1.0, 0.1062], ["N", 0.1667, 0.1667, 0.1062], ["N", 0.3333, 0.5, 0.1062], ["N", 0.5, 0.8333, 0.1062], ["N", 0.5, 0.3333, 0.1062], ["N", 0.6667, 0.6667, 0.1062], ["N", 0.8333, 1.0, 0.1062], ["N", 0.6667, 0.1667, 0.1062], ["N", 0.8333, 0.5, 0.1062], ["N", 0.0, 0.8333, 0.1062], ["N", 1.0, 0.3333, 0.1062], ["Ga", 0.1667, 0.6667, 0.1418], ["Ga", 0.3333, 1.0, 0.1418], ["Ga", 0.1667, 0.1667, 0.1418], ["Ga", 0.3333, 0.5, 0.1418], ["Ga", 0.5, 0.8333, 0.1418], ["Ga", 0.5, 0.3333, 0.1418], ["Ga", 0.6667, 0.6667, 0.1418], ["Ga", 0.8333, 1.0, 0.1418], ["Ga", 0.6667, 0.1667, 0.1418], ["Ga", 0.8333, 0.5, 0.1418], ["Ga", 0.0, 0.8333, 0.1418], ["Ga", 1.0, 0.3333, 0.1418], ["N", 0.0, 0.5, 0.1535], ["N", 0.1667, 0.8333, 0.1535], ["N", 0.0, 0.0, 0.1535], ["N", 0.1667, 0.3333, 0.1535], ["N", 0.3333, 0.6667, 0.1535], ["N", 0.3333, 0.1667, 0.1535], ["N", 0.5, 0.5, 0.1535], ["N", 0.6667, 0.8333, 0.1535], ["N", 0.5, 0.0, 0.1535], ["N", 0.6667, 0.3333, 0.1535], ["N", 0.8333, 0.6667, 0.1535], ["N", 0.8333, 0.1667, 0.1535], ["Ga", 0.0, 0.5, 0.1891], ["Ga", 0.1667, 0.8333, 0.1891], ["Ga", 0.0, 0.0, 0.1891], ["Ga", 0.1667, 0.3333, 0.1891], ["Ga", 0.3333, 0.6667, 0.1891], ["Ga", 0.3333, 0.1667, 0.1891], ["Ga", 0.5, 0.5, 0.1891], ["Ga", 0.6667, 0.8333, 0.1891], ["Ga", 0.5, 0.0, 0.1891], ["Ga", 0.6667, 0.3333, 0.1891], ["Ga", 0.8333, 0.6667, 0.1891], ["Ga", 0.8333, 0.1667, 0.1891], ["N", 0.1667, 0.6667, 0.2008], ["N", 0.3333, 1.0, 0.2008], ["N", 0.1667, 0.1667, 0.2008], ["N", 0.3333, 0.5, 0.2008], ["N", 0.5, 0.8333, 0.2008], ["N", 0.5, 0.3333, 0.2008], ["N", 0.6667, 0.6667, 0.2008], ["N", 0.8333, 1.0, 0.2008], ["N", 0.6667, 0.1667, 0.2008], ["N", 0.8333, 0.5, 0.2008], ["N", 0.0, 0.8333, 0.2008], ["N", 1.0, 0.3333, 0.2008], ["H", 0.3333, 1.0, 0.2193], ["H", 0.1667, 0.1667, 0.2193], ["H", 0.3333, 0.5, 0.2193], ["H", 0.5, 0.8333, 0.2193], ["H", 0.6667, 0.6667, 0.2193], ["H", 0.6667, 0.1667, 0.2193], ["H", 0.8333, 0.5, 0.2193], ["H", 0.0, 0.8333, 0.2193], ["H", 1.0, 0.3333, 0.2193], ["Sr", 0.5274, 0.3053, 0.8828], ["Tb", 0.6548, 0.1461, 0.568], ["O", 0.6798, 0.7339, 0.8555], ["O", 0.0654, 0.5407, 0.8339], ["O", 0.8728, 0.1694, 0.6627], ["Sr", 0.9494, 0.6045, 0.733], ["O", 0.6216, 0.3017, 0.8189], ["Sr", 0.9825, 0.8631, 0.8288], ["O", 0.8702, 0.8371, 0.6495], ["O", 0.6585, 0.3303, 0.9637], ["Sr", 0.538, 0.8615, 0.7402], ["Sr", 0.7752, 0.6054, 0.6704], ["O", 0.0037, 0.8466, 0.7489], ["Sr", 0.0427, 0.2277, 0.7943], ["Sr", 0.803, 0.4661, 0.9246], ["O", 0.5086, 0.9784, 0.5448], ["Sr", 0.2768, 0.4211, 0.6338], ["O", 0.5196, 0.5133, 0.5453], ["O", 0.8347, 0.4766, 0.6403], ["O", 0.1795, 0.1819, 0.6449], ["O", 0.96, 0.9647, 0.9673], ["O", 0.5544, 0.7154, 0.7734], ["O", 0.7613, 0.0962, 0.5973], ["O", 0.828, 0.1497, 0.545], ["O", 0.1681, 0.8046, 0.5943], ["O", 0.5824, 0.0881, 0.7535], ["O", 0.7939, 0.6546, 0.5978], ["Sr", 0.3435, 0.4922, 0.5748], ["Sr", 0.6696, 0.5278, 0.8339], ["Sr", 0.8187, 0.3161, 0.8372], ["Sr", 0.2627, 0.8175, 0.8399], ["O", 0.8904, 0.9882, 0.807], ["O", 0.8457, 0.6612, 0.804], ["Sr", 0.377, 0.181, 0.8259], ["Sr", 0.3343, 0.1406, 0.6725], ["O", 0.4864, 0.1372, 0.5922], ["Sr", 0.9972, 0.5674, 0.7943], ["O", 0.5201, 0.6581, 0.978], ["Tb", 0.9853, 0.0047, 0.7278], ["Sr", 0.0002, 0.1856, 0.5756], ["O", 0.2185, 0.5329, 0.6677], ["Sr", 0.647, 0.0287, 0.6866], ["O", 0.5447, 0.9879, 0.9658], ["Sr", 0.5503, 0.4741, 0.9527], ["O", 0.4565, 0.7976, 0.6986], ["Sr", 0.9953, 0.7272, 0.6267], ["Tb", 0.9889, 0.0547, 0.6634], ["O", 0.7738, 0.4689, 0.8708], ["Sr", 0.2153, 0.9227, 0.8932], ["Sr", 0.7166, 0.8962, 0.9534], ["O", 0.533, 0.1564, 0.6926], ["Sr", 0.5475, 0.9841, 0.8863], ["O", 0.9991, 0.418, 0.7242], ["Sr", 0.7653, 0.8555, 0.611], ["Sr", 0.4254, 0.6012, 0.862], ["O", 0.1102, 0.0685, 0.6954], ["Sr", 0.744, 0.5522, 0.5593], ["Tb", 0.6415, 0.2608, 0.7804], ["O", 0.4204, 0.2149, 0.7752], ["O", 0.8096, 0.6557, 0.9648], ["O", 0.5353, 0.1466, 0.914], ["Sr", 0.5121, 0.2548, 0.7283], ["Sr", 0.4933, 0.4624, 0.766], ["O", 0.52, 0.4814, 0.6558], ["O", 0.1939, 0.301, 0.5454], ["Sr", 0.8027, 0.6986, 0.887], ["Sr", 0.0242, 0.8467, 0.5662], ["O", 0.4921, 0.7398, 0.5954], ["Sr", 0.6085, 0.4298, 0.6198], ["O", 0.1762, 0.9989, 0.5325], ["O", 0.1459, 0.0195, 0.9264], ["O", 0.1887, 0.8246, 0.9655], ["O", 0.0089, 0.9937, 0.5941], ["Sr", 0.1972, 0.4062, 0.7392], ["Sr", 0.2434, 0.7621, 0.6788], ["O", 0.3939, 0.0482, 0.8624], ["O", 0.2341, 0.7197, 0.7729], ["Sr", 0.8372, 0.2087, 0.7443], ["Tb", 0.3597, 0.654, 0.7928], ["Sr", 0.0996, 0.1821, 0.9486], ["O", 0.8664, 0.3022, 0.7898], ["O", 0.4274, 0.3926, 0.8516], ["O", 0.9797, 0.589, 0.5435], ["O", 0.2942, 0.7336, 0.8922], ["Sr", 0.9793, 0.4209, 0.6812], ["Sr", 0.0268, 0.5737, 0.8757], ["Sr", 0.3861, 0.0729, 0.9482], ["O", 0.0362, 0.1746, 0.7521], ["O", 0.3291, 0.2425, 0.9669], ["O", 0.7619, 0.109, 0.8601], ["O", 0.7129, 0.4291, 0.7528], ["Sr", 0.2483, 0.9529, 0.7707], ["O", 0.0044, 0.6835, 0.9183], ["Sr", 0.8116, 0.8058, 0.7768], ["O", 0.1038, 0.4073, 0.5997], ["Sr", 0.4046, 0.9019, 0.6103], ["Sr", 0.6862, 0.9177, 0.8309], ["O", 0.8846, 0.1672, 0.9681], ["Sr", 0.173, 0.6097, 0.9308], ["Sr", 0.2384, 0.0805, 0.6126], ["O", 0.4328, 0.75, 0.8291], ["O", 0.6193, 0.5127, 0.913], ["O", 0.326, 0.6535, 0.5449], ["Sr", 0.1399, 0.6055, 0.5738], ["O", 0.3797, 0.3359, 0.5985], ["O", 0.6417, 0.3116, 0.5456], ["Sr", 0.5677, 0.7995, 0.5563], ["O", 0.9835, 0.6407, 0.6905], ["O", 0.977, 0.3818, 0.9135], ["Sr", 0.8815, 0.2922, 0.6253], ["O", 0.2057, 0.9451, 0.812], ["Sr", 0.4296, 0.5691, 0.6884], ["Sr", 0.7269, 0.1789, 0.9408], ["Tb", 0.017, 0.8247, 0.9474], ["O", 0.7521, 0.004, 0.9162], ["O", 0.0356, 0.7941, 0.8663], ["O", 0.7778, 0.9829, 0.7219], ["O", 0.2694, 0.4388, 0.7823], ["O", 0.1719, 0.4961, 0.977], ["O", 0.8269, 0.7807, 0.5368], ["Sr", 0.3989, 0.2374, 0.561], ["O", 0.2821, 0.9345, 0.646], ["Sr", 0.921, 0.1664, 0.8906], ["O", 0.4184, 0.4314, 0.7244]]}, "definitions": "The barrier for holes is the channel's valence edge less the insulator's, and that for electrons is the insulator's conduction edge less the channel's. By our own rule, the glass's valence edge passes over one filled level for every 20 anions, which in oxides usually puts it 0.2 to 0.7 eV under the highest, and with nitrogen can put it further. Its conduction edge passes over up to as many empty levels that are spread over fewer than ten atoms.", "run_times": ["r²SCAN and HSE06 on the channel's crystal in our DFT code (4 atoms): 11 s on 16 vCPUs (Intel Xeon).", "melt, quench and vibrations of the glass with PET-MAD, 6 runs (92 atoms): 839 to 1,090 s each on 4 vCPUs (AMD EPYC, Intel Xeon).", "r²SCAN relaxation of the glass in our DFT code, 6 runs (92 atoms): 147 to 1,183 s each on 16 vCPUs (AMD EPYC, Intel Xeon).", "levels of the glass in our DFT code, once with HSE06 and twice with dielectric-dependent PBE0, 6 runs (92 atoms): 291 to 490 s each on 16 vCPUs (AMD EPYC, Intel Xeon).", "melt and quench of the insulator on the channel with PET-MAD, 10 runs (292 atoms): 576 to 1,419 s each on 16 vCPUs (AMD EPYC, Intel Xeon).", "r²SCAN relaxation of the stack in our DFT code, 10 runs (382 atoms): 804 to 1,933 s each on 16 vCPUs (AMD EPYC, Intel Xeon)."]}